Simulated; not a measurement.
{"formula": "SrRuGa2", "space_group": "R-3m", "property": "optical response and colour of a metal", "method": {"name": "r²SCAN", "program": "dft", "known_error": "In our tests on 21 metals, its reflectance near 633 nm missed the measured one by 4 percentage points in the median, but by 19 to 28 in copper, TiN and AuAl₂, and in an earlier test by 38 in VN."}, "notes": ["The spectrum is that of independent particles, without local fields or spin–orbit coupling. The free electrons' damping isn't calculated, but taken as 0.1 eV. The transitions between bands are smeared by 0.1 eV, and their lifetimes, which would smooth peaks and dips, are left out.", "A reflectance is a flat surface's at normal incidence, and the colour is that of its mirror reflection in daylight. They and ε are means over polarisations. The film is free-standing and has that mean ε, and the sunlight is AM1.5G. The sphere is far smaller than the wavelength, and a value for a range is a mean over photon energy.", "The lowest plasmon is taken as the first energy at which ε₁ rises through zero with an ε₂ under 2, or under 5 if that zero is sharp. The strongest peak of energy loss can lie far higher."], "structure": {"cell": {"a": 4.252, "c": 16.804}, "sites": [["Sr", "3a", 0, 0, 0], ["Ru", "3b", 0, 0, 0.5], ["Ga", "6c", 0, 0, 0.2021]], "relaxed_in": "r²SCAN", "starting_structure": "a calculated one from the Alexandria database"}, "values": {"unscreened_plasma_energy_of_free_electrons_eV": 4.52, "least_unscreened_plasma_energy_over_polarisations_eV": 1.31, "polarisation_of_plasmon_and_onset": "across c", "lowest_plasmon_eV": 4.18, "interband_onset_eV": null, "width_of_clear_window_above_plasmon_eV": 0.0, "reflectance_percent": {"450 nm": 55, "550 nm": 61, "633 nm": 63, "650 nm": 63}, "permittivity_at_633_nm": {"ε1": -10, "ε2": 13}, "interband_ε2": {"0.5 eV": 30, "0.75 eV": 36, "1 eV": 32, "1.25 eV": 29, "1.5 eV": 27, "2 eV": 12, "3 eV": 4.5, "5 eV": 4.5}, "plasmonic_quality_−ε1/ε2_at_633_nm": 0.82, "colour_CIELAB": {"L*": 82, "a*": -1, "b*": 5, "C*": 5}, "sunlight_absorbed_by_an_opaque_piece_percent": 40, "daylight_through_a_10_nm_film_percent": 36, "width_of_hyperbolic_range_eV": 0.21, "absorption_of_a_small_sphere_in_water_um2_per_um3": {"400 to 700 nm": 20, "700 to 1350 nm": 3.9}, "mean_interband_ε2_from_800_to_2500_nm": 32}, "ground_state": {"method": "r²SCAN", "program": "dft", "energy_above_hull_meV_per_atom": 58, "magnetic_order": "none"}, "notes_on_the_results": {"notes": ["The free electrons' plasma energy is 4.52 eV (5.5 across c and 1.3 along c). The plasmon is given for light polarised across c, where the crystal conducts best. With the transitions between bands, the lowest plasmon lies at 4.18 eV, where that polarisation's ε₁ rises through zero and ε₂, with the free electrons' part, is 2.0. By axis, the lowest plasmons are: 4.18 eV across c and none under 8 eV (a zero at 0.31 eV is too damped) along c.", "Up to 8 eV, the mean ε₂ of the transitions between bands has local peaks of 39 at 0.7 eV and 7.7 at 6.8 eV. For light polarised across c, the ε₂ of the transitions between bands is already over 1 at 0.3 eV, the lowest energy that is looked at, so no onset is given. It is over 1 at the plasmon, so no clear window, in which it would stay under 1, opens there.", "At 633 nm, by axis, ε is −18 + 14i across c and 5.1 + 9.1i along c. Depending on the polarisation, it reflects 77% across c and 34% along c, a contrast of 42 points by the unrounded values.", "Between 0.5 and 5 eV, a small sphere of it in water absorbs with its most prominent peak at 3.54 eV, where its cross-section for each volume is 104 μm² per μm³ and ε is −3.1 + 2.6i for the polarisation that absorbs most. The sphere's plasmon needs ε₁ near −3.5 and a small ε₂.", "From 2.90 eV to 3.11 eV the crystal is hyperbolic: ε₁ is negative for one polarisation and positive for another, and in both larger in size than ε₂. The loss matters least at 3.04 eV, where ε is −6.1 + 4.3i across c and 5.7 + 4.9i along c. Its lower end is set by the positive ε₁, and just beyond it ε is 4.5 + 4.6i along c. Its upper end is set by the positive ε₁, and just beyond it ε is 5.9 + 6.0i along c."]}, "run_times": {"this_property": ["r²SCAN single point with independent-particle optics (4 atoms, 700 k-points, 175-point k-mesh for the optics, 63 bands, k·p interpolation between the k-points): 53 s on 4 vCPUs (AMD EPYC)."]}}